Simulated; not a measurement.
{"molecule": "PdCp(OH)", "what": "How (cyclopentadienyl)(hydroxo)palladium ionises, takes up an electron and breaks into ions, in the gas", "formula": "C5H6OPd", "ligands": {"Cp": "cyclopentadienyl", "OH": "hydroxo"}, "about": "Each species is calculated as one molecule in vacuum, in its lowest form found. Molecules are chosen to fill series, and some have never been made.", "series": ["The ions of MCp(OH), in the gas", "The ions of Pd(OH)X, in the gas", "The ions of PdCpX, in the gas", "The ions of PdCp₂₋ₙ(OH)ₙ, in the gas", "Ions by the loss of Cp from MCp(OH), in the gas", "Ions by the loss of X from Pd(OH)X, in the gas", "Ions by the loss of Cp from PdCpX, in the gas", "Ions by the loss of OH from MCp(OH), in the gas", "Ions by the loss of OH from Pd(OH)X, in the gas", "Ions by the loss of X from PdCpX, in the gas"], "method": {"program": "PySCF 2.15.1, with density fitting. Our own code converges most of its orbitals, by direct minimisation, moves the atoms, and does some of its sums in a faster order.", "structures": "Relaxed in ωB97X-D3(BJ) and def2-TZVP (def2-SVP on C and H past 12 atoms), with core potentials beyond Kr, and with diffuse s and p functions for an anion. Differences of its forces gave the harmonic vibrations. Hirshfeld's charges and spins rest on spherical, spin-restricted Hartree–Fock atoms in their ground configurations, with fractional fillings.", "search": "A neutral's shapes, conformers and spins were searched with the learned potential OrbMol-v2, and then with DFT. Each ion was relaxed in its likely spins, first in def2-SVP, from the neutral's structure, from forms that the potential proposed and, with up to 8 atoms, from stretched and bent ones. It's the lowest form that any start reached, even if its bonds changed. Other isomers weren't searched for, and may lie lower.", "energies": "Differences of single points on those structures, with all electrons and scalar relativity (X2C), in x2c-TZVPPall with diffuse s, p and d functions (on H, x2c-TZVPall with a diffuse s). Each electronic state is the lowest found in ωB97X-D3(BJ), and the other methods start from it. Open shells are unrestricted, and so is a singlet where that was found to lower it. The main method is ωB97M-V, whose VV10 term is added after convergence, and B2GP-PLYP is a double hybrid. Each species has the spin that is lowest in ωB97M-V, unless all three other functionals put another lower. PBE0, and r²SCAN more so, tend to spread a hole or an extra electron too widely, which makes such ions too stable. An anion counts only if it holds its electron, in ωB97M-V and at its own structure, since the energy of one that doesn't depends on the basis.", "CCSD(T)": "On BHandHLYP's determinant of the same state, in x2c-QZVPPall with diffuse s to f functions (on H, x2c-TZVPPall with diffuse s and p). The empty orbitals are cut to the natural ones with fillings over about 10⁻⁴, and MP2 adds the rest. The valence is correlated, with the outer core of groups 1 to 12 and the filled d shell of groups 13 and 14. It isn't extrapolated to a complete basis.", "shared_terms": "Every method's value includes the same spin–orbit shift, from two-component X2C with Boettger's screening, in a split-valence basis, with 30% exact and 70% non-collinear Slater exchange, whose spin part is scaled where a transition metal's spin would otherwise change. In tests that scaling itself lowered a state by up to 0.14 eV (2% of an ionisation energy), and which states had it isn't recorded. The shift can also miss much of a degenerate level's lowering, which matters most in small radicals of heavy metals. Adiabatic values and thresholds are for 0 K, with the same unscaled zero-point energies. Vertical ones have none. An affinity is positive where the anion lies below the neutral.", "neutrals_whose_search_was_refined_in_PBE0-D3(BJ)_in_dft": ["PdCp(OH)", "Cp", "PdCp", "OH"]}, "checks_against_measurements": ["On 24 measured vertical ionisation energies of transition metals' compounds (d⁰ and d¹⁰ halides and oxides, metallocenes and two carbonyls), ωB97M-V is off by a mean of 0.22 eV (2.3%), which passes the limit of 5% that was set beforehand, as do its trends. It had no case like this one, so this counts as unchecked.", "On 23 measured adiabatic ionisation energies of transition metals' compounds (small oxides, carbonyls, Cp compounds and three monofluorides), ωB97M-V is off by a mean of 0.22 eV (2.9%), which passes the limit of 5% that was set beforehand, as do its trends. It had no case like this one, so this counts as unchecked.", "On 36 measured adiabatic electron affinities of transition metals' compounds (mostly oxides and carbonyls, with only two halides), ωB97M-V is off by a mean of 0.20 eV (9.8%), which passes the limit of 12% that was set beforehand, as do its trends. It had no case like this one, so this counts as unchecked.", "On 14 measured vertical detachment energies (two thirds of them of metal halides' closed-shell anions), ωB97M-V is off by a mean of 0.13 eV (2.7%), but that is too few to judge. It gave no value for 1 more. Its mean signed error is -2.0%, and its largest is 0.22 eV. Its differences between related molecules are 17% off, and 5 of the 5 that are clearly not zero have the right sign. The other methods' mean errors are PBE0-D3(BJ) 11.1% on 14, r²SCAN-D4 15.0% on 14, B2GP-PLYP-D3(BJ) 5.4% on 14, CCSD(T) 1.2% on 14.", "On 16 measured thresholds of dissociative ionisation (of halomethanes, three hydrides and three carbonyls), ωB97M-V is off by a mean of 0.25 eV (2.1%), which passes the limit of 3% that was set beforehand, as do its trends. It had no case like this one, so this counts as unchecked.", "Vertical affinities and the other thresholds have no check of their own."], "check_of_the_search": "120 of these molecules, of up to 25 atoms, were drawn at random and calculated again from other starts, with twice the search. Of 63 main-group ones, 59 kept their ionisation energies and adiabatic affinity within 0.05 eV (about 0.5% of an ionisation energy), and in 1 a value changed by over 0.2 eV or only one search found the ion. Of 57 with a transition metal, 54 kept their ionisation energies and adiabatic affinity within 0.05 eV (about 0.5% of an ionisation energy), and in none a value changed by over 0.2 eV or only one search found the ion.", "check_in_a_second_code": "Psi4 1.11 repeated ωB97M-V's single points for 56 small molecules drawn at random, from its own first guess and with no search for the electronic state. Of 99 adiabatic ionisation energies and affinities, 88 agree within 0.02 eV (about 0.2% of an ionisation energy, or 1% of an affinity), and 9 differ by over 0.1 eV. In 8 of those Psi4's total energies are the higher, as they would be if it stopped in a higher state. The median difference is 0.3 meV. ", "doubts": ["Some of these results are doubtful; see the notes after them."], "ionisation": {"vertical_ionisation_energy": {"eV": {"ωB97M-V": 7.78, "PBE0-D3(BJ)": 7.63, "r²SCAN-D4": 7.46, "B2GP-PLYP-D3(BJ)": 7.35, "CCSD(T)": 7.63}, "agreement": "They agree on its sign, and span 0.43 eV (6% of ωB97M-V's).", "of_which_eV": {"spin–orbit": -0.04}}, "adiabatic_ionisation_energy": {"eV": {"ωB97M-V": 7.45, "PBE0-D3(BJ)": 7.32, "r²SCAN-D4": 7.22, "B2GP-PLYP-D3(BJ)": 7.12, "CCSD(T)": 7.3}, "agreement": "They agree on its sign, and span 0.33 eV (4% of ωB97M-V's).", "of_which_eV": {"zero-point": 0.03, "spin–orbit": 0.0}}, "the_ion's_relaxation_from_the_neutral's_structure_in_ωB97M-V_eV": -0.4, "the_orbital_that_is_emptied_in_ωB97M-V": {"percent_on": {"C 2p": 47, "Pd 4d": 35, "O 2p": 12, "beyond the free atoms' filled and partly filled shells": 4}, "rms_radius_Å": 1.9, "without_that_electron_it_is_a": "doublet"}}, "attachment": {"vertical_electron_affinity": {"eV": {"ωB97M-V": 1.38, "PBE0-D3(BJ)": 1.19, "r²SCAN-D4": 1.1, "B2GP-PLYP-D3(BJ)": 1.35, "CCSD(T)": 1.43}, "agreement": "They agree on its sign, and span 0.33 eV (24% of ωB97M-V's).", "of_which_eV": {"spin–orbit": 0.05}}, "adiabatic_electron_affinity": {"eV": {"ωB97M-V": 1.9, "PBE0-D3(BJ)": 1.76, "r²SCAN-D4": 1.7, "B2GP-PLYP-D3(BJ)": 1.87, "CCSD(T)": 1.9}, "agreement": "They agree on its sign, and span 0.20 eV (11% of ωB97M-V's).", "of_which_eV": {"zero-point": 0.07, "spin–orbit": 0.01}}, "anion's_vertical_detachment_energy": {"eV": {"ωB97M-V": 2.45, "PBE0-D3(BJ)": 2.23, "r²SCAN-D4": 2.12, "B2GP-PLYP-D3(BJ)": 2.42, "CCSD(T)": 2.51}, "agreement": "They agree on its sign, and span 0.39 eV (16% of ωB97M-V's).", "of_which_eV": {"spin–orbit": 0.0}}, "the_ion's_relaxation_from_the_neutral's_structure_in_ωB97M-V_eV": -0.5, "the_extra_electron's_orbital_in_the_relaxed_anion_in_ωB97M-V": {"percent_on": {"Pd 4d": 53, "C 2p": 25, "O 2p": 11, "Pd 5s": 6, "beyond the free atoms' filled and partly filled shells": 6}, "rms_radius_Å": 1.8, "without_that_electron_it_is_a": "triplet"}}, "breaking": {"a_threshold_is": "The least energy that an electron has to bring, for two parts at rest in their lowest forms. An ion can appear later than that, since no barrier or rate of breaking is calculated, and attachment happens only at the molecule's resonances, which aren't calculated either. A negative threshold means that the step gives out energy. To break a bond into neutrals or an ion pair, an electron usually has to excite the molecule first, which can take several eV more than the energy given. Only the breaks that are listed were calculated, and another, such as one within a ligand or the loss of H2 or HX, may need less.", "breaks": [{"parts": [{"species": "Pd(OH)", "name": "hydroxopalladium", "spins": {"Pd(OH)": "doublet", "Pd(OH)⁺": "triplet", "Pd(OH)⁻": "singlet"}, "in_ωB97M-V_eV": {"adiabatic ionisation energy": 8.95, "adiabatic electron affinity": 1.18}}, {"species": "Cp", "name": "cyclopentadienyl radical", "spins": {"Cp": "doublet", "Cp⁺": "triplet", "Cp⁻": "singlet"}, "in_ωB97M-V_eV": {"adiabatic ionisation energy": 8.32, "adiabatic electron affinity": 1.78}}], "thresholds": [{"bond dissociation energy at 0 K": "PdCp(OH) → Pd(OH) + Cp", "eV": {"ωB97M-V": 2.05, "PBE0-D3(BJ)": 2.27, "r²SCAN-D4": 2.57, "B2GP-PLYP-D3(BJ)": 2.38, "CCSD(T)": 2.43}, "agreement": "They agree on its sign, and span 0.52 eV (25% of ωB97M-V's).", "of_which_eV": {"zero-point": -0.16, "spin–orbit": -0.03}}, {"dissociative ionisation": "e⁻ + PdCp(OH) → Pd(OH)⁺ + Cp + 2 e⁻", "eV": {"ωB97M-V": 11.0, "PBE0-D3(BJ)": 11.11, "r²SCAN-D4": 11.32, "B2GP-PLYP-D3(BJ)": 11.56, "CCSD(T)": 11.44}, "agreement": "They agree on its sign, and span 0.56 eV (5% of ωB97M-V's).", "of_which_eV": {"zero-point": -0.18, "spin–orbit": -0.01}, "dissociation_energy_of_PdCp(OH)⁺_into_these_in_ωB97M-V_eV": 3.56}, {"dissociative ionisation": "e⁻ + PdCp(OH) → Pd(OH) + Cp⁺ + 2 e⁻", "eV": {"ωB97M-V": 10.37, "PBE0-D3(BJ)": 10.51, "r²SCAN-D4": 10.77, "B2GP-PLYP-D3(BJ)": 10.57, "CCSD(T)": 10.82}, "agreement": "They agree on its sign, and span 0.45 eV (4% of ωB97M-V's).", "of_which_eV": {"zero-point": -0.08, "spin–orbit": -0.03}, "dissociation_energy_of_PdCp(OH)⁺_into_these_in_ωB97M-V_eV": 2.92}, {"dissociative attachment": "e⁻ + PdCp(OH) → Pd(OH)⁻ + Cp", "eV": {"ωB97M-V": 0.87, "PBE0-D3(BJ)": 1.03, "r²SCAN-D4": 1.15, "B2GP-PLYP-D3(BJ)": 0.84, "CCSD(T)": 0.93}, "agreement": "They agree on its sign, and span 0.31 eV (36% of ωB97M-V's).", "of_which_eV": {"zero-point": -0.18, "spin–orbit": -0.01}, "dissociation_energy_of_PdCp(OH)⁻_into_these_in_ωB97M-V_eV": 2.77}, {"dissociative attachment": "e⁻ + PdCp(OH) → Pd(OH) + Cp⁻", "eV": {"ωB97M-V": 0.27, "PBE0-D3(BJ)": 0.53, "r²SCAN-D4": 0.89, "B2GP-PLYP-D3(BJ)": 0.55, "CCSD(T)": 0.62}, "agreement": "They agree on its sign, and span 0.62 eV (230% of ωB97M-V's).", "of_which_eV": {"zero-point": -0.16, "spin–orbit": -0.03}, "dissociation_energy_of_PdCp(OH)⁻_into_these_in_ωB97M-V_eV": 2.17}, {"ion pair": "e⁻ + PdCp(OH) → Pd(OH)⁻ + Cp⁺ + e⁻", "eV": {"ωB97M-V": 9.18, "PBE0-D3(BJ)": 9.28, "r²SCAN-D4": 9.34, "B2GP-PLYP-D3(BJ)": 9.03, "CCSD(T)": 9.32}, "agreement": "They agree on its sign, and span 0.31 eV (3% of ωB97M-V's).", "of_which_eV": {"zero-point": -0.1, "spin–orbit": -0.01}}]}, {"parts": [{"species": "PdCp", "name": "(cyclopentadienyl)palladium", "spins": {"PdCp": "doublet", "PdCp⁺": "triplet", "PdCp⁻": "singlet"}, "in_ωB97M-V_eV": {"adiabatic ionisation energy": 6.98, "adiabatic electron affinity, to PdCp⁻ (rearranged)": 1.21}, "notes": ["PdCp⁻ has 2 stretched or broken Pd–C bonds (3.37 Å).", "In the search's def2-SVP, the lowest form with the neutral's bonds is a singlet 0.2 eV higher, which may not be a minimum."]}, {"species": "OH", "name": "hydroxyl radical", "spins": {"OH": "doublet", "OH⁺": "triplet", "OH⁻": "singlet"}, "in_ωB97M-V_eV": {"adiabatic ionisation energy": 12.98, "adiabatic electron affinity": 1.7}}], "thresholds": [{"bond dissociation energy at 0 K": "PdCp(OH) → PdCp + OH", "eV": {"ωB97M-V": 2.51, "PBE0-D3(BJ)": 2.7, "r²SCAN-D4": 3.06, "B2GP-PLYP-D3(BJ)": 2.7, "CCSD(T)": 2.78}, "agreement": "They agree on its sign, and span 0.55 eV (22% of ωB97M-V's).", "of_which_eV": {"zero-point": -0.19, "spin–orbit": -0.01}}, {"dissociative ionisation": "e⁻ + PdCp(OH) → PdCp⁺ + OH + 2 e⁻", "eV": {"ωB97M-V": 9.49, "PBE0-D3(BJ)": 9.53, "r²SCAN-D4": 9.77, "B2GP-PLYP-D3(BJ)": 9.46, "CCSD(T)": 9.72}, "agreement": "They agree on its sign, and span 0.31 eV (3% of ωB97M-V's).", "of_which_eV": {"zero-point": -0.11, "spin–orbit": 0.01}, "dissociation_energy_of_PdCp(OH)⁺_into_these_in_ωB97M-V_eV": 2.05}, {"dissociative ionisation": "e⁻ + PdCp(OH) → PdCp + OH⁺ + 2 e⁻", "eV": {"ωB97M-V": 15.49, "PBE0-D3(BJ)": 15.66, "r²SCAN-D4": 16.06, "B2GP-PLYP-D3(BJ)": 15.63, "CCSD(T)": 15.71}, "agreement": "They agree on its sign, and span 0.57 eV (4% of ωB97M-V's).", "of_which_eV": {"zero-point": -0.23, "spin–orbit": -0.01}, "dissociation_energy_of_PdCp(OH)⁺_into_these_in_ωB97M-V_eV": 8.04}, {"dissociative attachment": "e⁻ + PdCp(OH) → PdCp⁻ (rearranged) + OH", "eV": {"ωB97M-V": 1.3, "PBE0-D3(BJ)": 1.41, "r²SCAN-D4": 1.7, "B2GP-PLYP-D3(BJ)": 1.18, "CCSD(T)": 1.41}, "agreement": "They agree on its sign, and span 0.52 eV (40% of ωB97M-V's).", "of_which_eV": {"zero-point": -0.2, "spin–orbit": 0.02}, "dissociation_energy_of_PdCp(OH)⁻_into_these_in_ωB97M-V_eV": 3.2}, {"dissociative attachment": "e⁻ + PdCp(OH) → PdCp + OH⁻", "eV": {"ωB97M-V": 0.81, "PBE0-D3(BJ)": 1.12, "r²SCAN-D4": 1.45, "B2GP-PLYP-D3(BJ)": 0.96, "CCSD(T)": 1.01}, "agreement": "They agree on its sign, and span 0.64 eV (79% of ωB97M-V's).", "of_which_eV": {"zero-point": -0.19, "spin–orbit": -0.01}, "dissociation_energy_of_PdCp(OH)⁻_into_these_in_ωB97M-V_eV": 2.71}, {"ion pair": "e⁻ + PdCp(OH) → PdCp⁺ + OH⁻ + e⁻", "eV": {"ωB97M-V": 7.79, "PBE0-D3(BJ)": 7.95, "r²SCAN-D4": 8.16, "B2GP-PLYP-D3(BJ)": 7.72, "CCSD(T)": 7.94}, "agreement": "They agree on its sign, and span 0.44 eV (6% of ωB97M-V's).", "of_which_eV": {"zero-point": -0.11, "spin–orbit": 0.01}}]}], "notes": ["In ωB97M-V the lowest dissociative ionisation here is e⁻ + PdCp(OH) → PdCp⁺ + OH + 2 e⁻, at 9.49 eV. It's the lowest in the other methods too.", "In ωB97M-V the lowest dissociative attachment here is e⁻ + PdCp(OH) → Pd(OH) + Cp⁻, at 0.27 eV. It's the lowest in the other methods too."]}, "structures": [{"species": "PdCp(OH)", "spin": "triplet", "⟨S²⟩_in_ωB97M-V": 2.01, "spins_relaxed": ["singlet", "triplet"], "electronic_energies_of_other_low_spins_over_this_one_eV": {"singlet": {"ωB97M-V": 0.09, "PBE0-D3(BJ)": 0.16, "r²SCAN-D4": 0.19, "B2GP-PLYP-D3(BJ)": -0.06}}, "in_ωB97X-D3(BJ)": {"parts": [{"part": "Pd", "count": 1, "Hirshfeld_charge_e": 0.63, "Hirshfeld_spin": 1.17}, {"part": "Cp", "count": 1, "distances_Å": {"Pd–C": [2.275, 2.305, 2.306, 2.366, 2.367]}, "Hirshfeld_charge_e": -0.24, "Hirshfeld_spin": 0.56}, {"part": "OH", "count": 1, "distances_Å": {"Pd–O": 1.929}, "Hirshfeld_charge_e": -0.39, "Hirshfeld_spin": 0.27}], "angles_degrees": {"Cp–Pd–O": [157]}, "zero_point_energy_eV": 2.625, "atoms_Å": "Pd 0.000 0.000 0.000; C 0.034 -0.886 2.194; C 0.845 -1.683 1.329; C 0.001 -2.251 0.331; C -1.329 -1.797 0.570; C -1.308 -0.956 1.725; H 0.385 -0.316 3.054; H 1.920 -1.839 1.425; H 0.315 -2.927 -0.465; H -2.210 -2.056 -0.017; H -2.169 -0.449 2.162; O 0.092 1.840 -0.573; H -0.169 2.553 0.018"}}, {"species": "PdCp(OH)⁺", "spin": "doublet", "⟨S²⟩_in_ωB97M-V": 0.76, "spins_relaxed": ["doublet", "quartet"], "starts_relaxed": {"by the learned potential": 32, "by DFT": 3}, "in_ωB97X-D3(BJ)": {"parts": [{"part": "Pd", "count": 1, "Hirshfeld_charge_e": 0.84, "Hirshfeld_spin": 0.46}, {"part": "Cp", "count": 1, "distances_Å": {"Pd–C": [2.126, 2.213, 2.256, 2.266, 2.284]}, "Hirshfeld_charge_e": 0.36, "Hirshfeld_spin": 0.35}, {"part": "OH", "count": 1, "distances_Å": {"Pd–O": 1.852}, "Hirshfeld_charge_e": -0.2, "Hirshfeld_spin": 0.19}], "angles_degrees": {"Cp–Pd–O": [148]}, "zero_point_energy_eV": 2.651, "atoms_Å": "Pd 0.000 0.000 0.000; C -0.671 -2.135 0.284; C -1.456 -1.315 1.134; C -0.538 -0.593 1.969; C 0.809 -1.117 1.731; C 0.710 -2.059 0.689; H -1.053 -2.751 -0.533; H -2.537 -1.176 1.093; H -0.804 0.149 2.725; H 1.715 -0.805 2.251; H 1.539 -2.598 0.227; O 0.262 1.823 -0.195; H 0.342 2.475 0.515"}}, {"species": "PdCp(OH)⁻", "spin": "doublet", "⟨S²⟩_in_ωB97M-V": 0.76, "spins_relaxed": ["doublet", "quartet"], "starts_relaxed": {"by the learned potential": 28, "by DFT": 4}, "in_ωB97X-D3(BJ)": {"parts": [{"part": "Pd", "count": 1, "Hirshfeld_charge_e": 0.4, "Hirshfeld_spin": 0.74}, {"part": "Cp", "count": 1, "distances_Å": {"Pd–C": [2.206, 2.369, 2.583, 2.905, 3.01]}, "Hirshfeld_charge_e": -0.83, "Hirshfeld_spin": 0.17}, {"part": "OH", "count": 1, "distances_Å": {"Pd–O": 2.017}, "Hirshfeld_charge_e": -0.56, "Hirshfeld_spin": 0.1}], "angles_degrees": {"Cp–Pd–O": [158]}, "zero_point_energy_eV": 2.559, "atoms_Å": "Pd 0.000 0.000 0.000; C 2.132 1.591 -1.169; C 2.847 0.424 -0.878; C 2.093 -0.697 -1.344; C 0.922 -0.202 -1.994; C 0.907 1.220 -1.817; H 2.417 2.609 -0.890; H 3.785 0.368 -0.319; H 2.394 -1.745 -1.288; H 0.225 -0.785 -2.601; H 0.192 1.911 -2.269; O -0.945 -0.452 1.723; H -0.346 -0.266 2.455"}}], "notes_on_the_results": {"doubts": ["ωB97M-V is 0.46 eV from CCSD(T) for e⁻ + PdCp(OH) → Pd(OH) + Cp⁺ + 2 e⁻ (and over 0.35 eV for 3 more thresholds), so the main value is unsure.", "The methods disagree on the spin of PdCp(OH): the singlet is lower in B2GP-PLYP-D3(BJ), by up to 0.06 eV. The relaxed PdCp(OH) is taken as the triplet in every method.", "PdCp keeps 1 imaginary mode, of up to 122i cm⁻¹, which pushing the atoms that way didn't remove.", "In the reference determinant of CCSD(T), PdCp(OH)⁺ at the neutral's structure is a mixture of spins (⟨S²⟩ is 0.92, against 0.75 for a pure doublet), which makes CCSD(T) less sure."]}, "run_times": ["ωB97X-D3(BJ) relaxations of a neutral species, with its vibrations, and its single points in four functionals and with spin–orbit coupling, and its ions at that structure, its Hartree–Fock orbitals and its dipole in small fields, in PySCF, 2 runs (11 to 13 atoms): 1,132 to 1,752 s each on 8 vCPUs (AMD EPYC).", "CCSD(T) in a quadruple-zeta basis, in PySCF, 6 runs (13 atoms): 1,970 to 5,541 s each on 32 vCPUs (AMD EPYC, Intel Xeon).", "search over the ions' shapes, conformers and spins, with the learned potential OrbMol-v2, 4 runs (3 to 13 atoms): 15 to 72 s each on 4 vCPUs (AMD EPYC).", "ωB97X-D3(BJ) relaxations of a cation, with its vibrations, and its single points in four functionals and with spin–orbit coupling, in PySCF, 2 runs (11 to 13 atoms): 833 to 1,054 s each on 8 vCPUs (AMD EPYC, Intel Xeon).", "ωB97X-D3(BJ) relaxations of an anion, with its vibrations, and its single points in four functionals and with spin–orbit coupling, in PySCF, 2 runs (11 to 13 atoms): 1,287 to 1,539 s each on 8 vCPUs (AMD EPYC, Intel Xeon).", "search over shapes, conformers and spins, with the learned potential OrbMol-v2 (3 atoms): 10 s on 4 vCPUs (AMD EPYC).", "ωB97X-D3(BJ) relaxations of a neutral species, with its vibrations, and its single points in four functionals and with spin–orbit coupling, and its ions at that structure, its Hartree–Fock orbitals and its dipole in small fields, in PySCF, 3 runs (2 to 10 atoms): 21 to 519 s each on 4 vCPUs (AMD EPYC).", "CCSD(T) in a quadruple-zeta basis, in PySCF, 6 runs (3 to 10 atoms): 114 to 487 s each on 8 vCPUs (AMD EPYC, Intel Xeon).", "ωB97X-D3(BJ) relaxations of a cation, with its vibrations, and its single points in four functionals and with spin–orbit coupling, in PySCF, 3 runs (2 to 10 atoms): 16 to 537 s each on 4 vCPUs (AMD EPYC).", "ωB97X-D3(BJ) relaxations of an anion, with its vibrations, and its single points in four functionals and with spin–orbit coupling, in PySCF, 3 runs (2 to 10 atoms): 16 to 441 s each on 4 vCPUs (AMD EPYC).", "CCSD(T) in a quadruple-zeta basis, in PySCF, 6 runs (11 atoms): 374 to 2,999 s each on 16 vCPUs (AMD EPYC, Intel Xeon).", "CCSD(T) in a quadruple-zeta basis, in PySCF, 3 runs (2 atoms): 8 s each on 4 vCPUs (AMD EPYC)."]}